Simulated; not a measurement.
{"formula": "CaLa2Te3", "space_group": "Immm", "property": "plasma frequency and Fermi velocity", "method": {"name": "r²SCAN+rVV10", "program": "The DFT code and BoltzTraP2 26.3.1", "known_error": "In our tests on 28 metals, its plasma frequencies missed the measured ones by 13% in the median and were mostly too high, most of all in the magnets Fe and FeSn, at 1.7 and 2.6 times the measured."}, "notes": ["BoltzTraP2 interpolated the bands from 454 irreducible k-points. The sums over the Fermi surface are at 300 K, without spin–orbit coupling. The plasma frequency is Drude's, unscreened. All electrons are taken to have one mean free path λ, which isn't calculated. Correlations that make electrons heavier are left out."], "caution": "The crystal's structure or ground state is in some doubt; see the notes after the results.", "structure": {"cell": {"a": 4.502, "b": 6.429, "c": 13.713}, "sites": [["Ca", "2a", 0, 0, 0], ["La", "4i", 0, 0, 0.332], ["Te", "2d", 0.5, 0, 0.5], ["Te", "4j", 0.5, 0, 0.1596]], "relaxed_in": "r²SCAN+rVV10", "starting_structure": "a calculated one from the Alexandria database"}, "values": {"plasma_frequency_eV": 3.76, "rms_fermi_velocity_1e5_m_per_s": 5.96, "resistivity_times_mean_free_path_1e-16_ohm_m2": 21.4, "lowest_plasma_frequency_eV": 2.96, "highest_plasma_frequency_eV": 4.27, "resistivity_times_mean_free_path_along_best_axis_1e-16_ohm_m2": 18.0, "resistivity_times_mean_free_path_along_worst_axis_1e-16_ohm_m2": 30.9}, "ground_state": {"method": "r²SCAN+rVV10", "program": "dft", "energy_above_hull_meV_per_atom": 31, "magnetic_order": "none"}, "notes_on_the_results": {"notes": ["The plasma frequency is 4.27 eV along b, 3.94 along a and 2.96 along c, with a root mean square of 3.76. On their own k-mesh, these sums have 0.50 states per eV and atom at the Fermi level.", "The resistivity times λ is 18.0 × 10⁻¹⁶ Ω m² along b, 19.1 along a and 30.9 along c, with a harmonic mean of 21.4.", "The remaining notes are on the crystal's structure and ground state.", "Another structure of this formula, one from OQMD in space group P-3m1, lies 15 meV per atom below the crystal."]}, "run_times": {"this_property": ["r²SCAN+rVV10 single point with band energies (6 atoms, 240 k-points, bands at 77 k-points): 36 s on 4 vCPUs (Intel Xeon).", "r²SCAN+rVV10 single point with band energies, 4 runs (6 atoms, 240 k-points): from 8 s (bands at 454 k-points) to 27 s (bands at 188 k-points) on 16 vCPUs, summing to 57 s.", "BoltzTraP2, band interpolation and Boltzmann transport, 3 runs (6 atoms, 4 bands): from 5 s (77 irreducible k-points) to 5 s (454 irreducible k-points) on 4 vCPUs (AMD EPYC), summing to 15 s.", "Together these used 19 vCPU-minutes."]}}